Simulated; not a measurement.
{"formula": "Ti3PtC", "space_group": "Imma", "property": "electric field gradients and quadrupole couplings", "method": {"name": "r²SCAN", "program": "dft", "known_error": "These runs use's own PAW data, which differ from the ground state's."}, "notes": ["The gradients are for atoms at rest. Vzz is the tensor's principal value of largest size. A coupling is the size of eQVzz/h, for the isotope's tabulated quadrupole moment Q (Stone, IAEA, INDC(NDS)-0833, 2021). A site's number counts its element's sites in the structure's order.", "Spin–orbit coupling is left out, which can move the gradients at and beside Pt. In our tests it moved some heavy elements' by next to nothing, and Bi's in Bi₂Se₃ by over half.", "We haven't compared a gradient at Pt with measurement, so the known error doesn't cover it."], "caution": "Some of these results are doubtful; see the notes after them.", "structure": {"cell": {"a": 5.877, "b": 8.231, "c": 5.862}, "sites": [["Ti", "4e", 0, 0.25, 0.0803], ["Ti", "8g", 0.25, 0.544, 0.25], ["Pt", "4e", 0, 0.25, 0.5086], ["C", "4a", 0, 0, 0]], "relaxed_in": "r²SCAN", "starting_structure": "a calculated one from the Open Quantum Materials Database"}, "values": {"sites": {"Ti1": {"Vzz_1e21_V_per_m2": -8.29, "asymmetry": 0.19, "isotope": "49Ti", "quadrupole_coupling_size_MHz": 49.5, "highest_NQR_line_MHz": 10.6}, "Ti2": {"Vzz_1e21_V_per_m2": -8.98, "asymmetry": 0.15, "isotope": "49Ti", "quadrupole_coupling_size_MHz": 53.6, "highest_NQR_line_MHz": 11.5}, "Pt": {"Vzz_1e21_V_per_m2": -10.4, "asymmetry": 0.24, "Vzz_axis": "along a"}, "C": {"Vzz_1e21_V_per_m2": -0.17, "asymmetry": 0.58}}}, "ground_state": {"method": "r²SCAN", "program": "dft", "energy_above_hull_meV_per_atom": 0, "magnetic_order": "none"}, "notes_on_the_results": {"notes": ["By Löwdin's projections in the DFT code, Pt's d orbitals hold 8.83 electrons, and dxy + dx²−y² − (dxz + dyz)/2 − dz² is 0.00, with z along the axis of Vzz. These counts move charge from anions to cations, so they compare only between sites with like neighbours, and to about 0.03 electron. A positive imbalance makes Vzz more positive, but uneven p orbitals, which aren't counted, often outweigh it.", "The gradient at Pt is what is left of large parts that cancel.", "At Ti1, Ti2 and C, a coarser mesh of k-points may change the gradient by up to a quarter, or by 0.04 × 10²¹ V/m² where it is small."]}, "run_times": {"this_property": ["r²SCAN single point with electric field gradients (10 atoms, 14×14×14 k-mesh): 3.6 min on 4 vCPUs (Intel Xeon).", "r²SCAN single point with electric field gradients on a coarser k-mesh as a check (10 atoms, 11×11×11 k-mesh): 51 s on 4 vCPUs (Intel Xeon).", "r²SCAN single point (10 atoms, 576 k-points): 41 s on 4 vCPUs (Intel Xeon).", "Together these used 21 vCPU-minutes."]}}